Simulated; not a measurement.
{"formula": "Y5GeSi2", "space_group": "I4/mcm", "property": "magnetic ground state among collinear orders", "method": {"name": "r²SCAN", "program": "dft", "known_error": "On metals with no moment on V to Ni or in an f shell in our tests, it told rightly whether a magnet has a net moment or is an antiferromagnet in 4 of 7, gave moments to 7 of 18 that have no magnetic order, and made weak magnets' moments several times too large. Its competing phases and elements may have used any of our builds. Put on one zero, their energies agreed within 0.13 meV per atom in nine of ten, but about one magnetic run in fifty ended in another state."}, "notes": ["The moments are spins alone, and a site's is that within a sphere whose radius is about 0.4 of its atom's shortest bond.", "A label such as Y1 counts that element's sites, in the structure's order.", "The polarisation is averaged over about 0.1 eV."], "caution": "Some of these results are doubtful; see the notes after them.", "structure": {"cell": {"a": 7.596, "c": 13.589}, "sites": [["Y", "4c", 0, 0, 0], ["Y", "16l", 0.1686, 0.6686, 0.1437], ["Ge", "4a", 0, 0, 0.25], ["Si", "8h", 0.3715, 0.8715, 0]], "relaxed_in": "r²SCAN", "starting_structure": "a calculated one from the Alexandria database"}, "values": {"magnetic_order": "ferromagnetic", "kind_of_order_is_decided_in_this_method": true, "net_moment_μB_per_formula_unit": 0.77, "magnetisation_T": 0.046, "site_moments_μB": {"Y1": 0.15, "Y2": 0.06, "Ge": -0.05}, "spin_polarisation_at_fermi_level_percent": 64, "list_of_orders": [{"order": "parallel spins", "energy_meV_per_magnetic_atom": 0}, {"order": "no moments", "energy_meV_per_magnetic_atom": 10.2}]}, "ground_state": {"method": "r²SCAN", "program": "dft", "energy_above_hull_meV_per_atom": 59}, "notes_on_the_results": {"notes": ["By their coarse meshes of k-points, the list's energies can be several meV off.", "DFT often gives a metal weak moments that the real one lacks, so this one's may not be real.", "This is the lowest state found from seven collinear starts. The list's distances and energies, per magnetic atom, are from rougher runs with fewer k-points, on the structure relaxed from parallel spins. With the two compared states relaxed and with the full k-points, the best other state lies 10.0 meV per magnetic atom higher. Most of the moment lies outside the spheres of the atoms that count as magnetic, so these energies aren't couplings between those atoms' spins. The atoms that count as magnetic here are 1/5 of the Y."]}}